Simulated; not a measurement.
{"formula": "Ba3Ta2O8", "space_group": "R-3m", "property": "shifts of the vibrations at Γ with pressure", "method": {"name": "harmonic modes at Γ, from force constants by perturbation theory in r²SCAN, in cells with 2% less and more volume, with the shape and atoms relaxed", "program": "The DFT code, with our own scripts for the modes and their slopes", "known_error": "In our tests on 14 insulators without moments, half of 62 measured slopes, all under 10 cm⁻¹ per GPa, were met within 0.4, and nine in ten within 1.1."}, "notes": ["A Grüneisen parameter is −d ln ν/d ln V, and a slope is that times the frequency over the bulk modulus, both at zero pressure and 0 K.", "A line whose frequency is imaginary or zero is given no shift.", "In our tests, two codes' Grüneisen parameters differed by up to 0.15 for lines above 170 cm⁻¹, and mostly by up to 0.4 for those from 90 to 150, and none under 90 was compared. For a line near 90 cm⁻¹ that pressure softens fast, they were −5.9 and −4.4.", "Polar modes are taken at their transverse frequencies.", "A negative frequency is an imaginary one.", "The values leave out spin–orbit coupling.", "The remaining notes are on the crystal's structure and ground state.", "In a wide-gap oxide of Ti, V, Nb, Ta, Mo or W, the gap in r²SCAN is typically 0 to 15% below the measured edge of absorption, by our tests."], "caution": "Some of these results are doubtful; see the notes after them.", "structure": {"cell": {"a": 6.073, "c": 21.344}, "sites": [["Ba", "3a", 0, 0, 0], ["Ba", "6c", 0, 0, 0.199], ["Ta", "6c", 0, 0, 0.4055], ["O", "6c", 0, 0, 0.3193], ["O", "18h", 0.1662, 0.8338, 0.5656]], "relaxed_in": "r²SCAN", "starting_structure": "a calculated one, made by putting other elements into a structure from the Materials Project or the Crystallography Open Database and relaxing it with the learned potential PET-OMat"}, "values": {"highest_mode_slope_cm-1_per_GPa": null, "highest_mode_gruneisen_parameter": null, "least_gruneisen_parameter_of_modes_from_50_cm-1": null, "modes": [{"frequency_cm-1": -47, "symmetry": "A2g", "allowed_in": "neither Raman nor infrared", "gruneisen_parameter": null, "slope_cm-1_per_GPa": null, "kinetic_energy_and_motion": "O 100%; turns TaO₄ groups"}, {"frequency_cm-1": -15, "symmetry": "Eu", "allowed_in": "infrared", "gruneisen_parameter": null, "slope_cm-1_per_GPa": null, "kinetic_energy_and_motion": "Ba 59%, O 39%"}, {"frequency_cm-1": 57, "symmetry": "A1u", "allowed_in": "neither Raman nor infrared", "gruneisen_parameter": null, "slope_cm-1_per_GPa": null, "kinetic_energy_and_motion": "O 100%; turns TaO₄ groups"}, {"frequency_cm-1": 72, "symmetry": "Eu", "allowed_in": "infrared", "gruneisen_parameter": null, "slope_cm-1_per_GPa": null, "kinetic_energy_and_motion": "Ba 63%, O 22%, Ta 16%"}, {"frequency_cm-1": 78, "symmetry": "Eg", "allowed_in": "Raman", "gruneisen_parameter": null, "slope_cm-1_per_GPa": null, "kinetic_energy_and_motion": "Ta 56%, Ba 23%, O 21%; shifts TaO₄ groups"}, {"frequency_cm-1": 90, "symmetry": "A1g", "allowed_in": "Raman", "gruneisen_parameter": null, "slope_cm-1_per_GPa": null, "kinetic_energy_and_motion": "Ba 47%, Ta 45%"}, {"frequency_cm-1": 95, "symmetry": "Eg", "allowed_in": "Raman", "gruneisen_parameter": null, "slope_cm-1_per_GPa": null, "kinetic_energy_and_motion": "Ba 74%, Ta 19%"}, {"frequency_cm-1": 117, "symmetry": "A2u", "allowed_in": "infrared", "gruneisen_parameter": null, "slope_cm-1_per_GPa": null, "kinetic_energy_and_motion": "Ba 75%, Ta 21%"}, {"frequency_cm-1": 138, "symmetry": "Eg", "allowed_in": "Raman", "gruneisen_parameter": null, "slope_cm-1_per_GPa": null, "kinetic_energy_and_motion": "O 98%; turns TaO₄ groups"}, {"frequency_cm-1": 143, "symmetry": "A1g", "allowed_in": "Raman", "gruneisen_parameter": null, "slope_cm-1_per_GPa": null, "kinetic_energy_and_motion": "Ba 53%, Ta 39%"}, {"frequency_cm-1": 146, "symmetry": "Eu", "allowed_in": "infrared", "gruneisen_parameter": null, "slope_cm-1_per_GPa": null, "kinetic_energy_and_motion": "O 61%, Ba 30%; turns TaO₄ groups"}, {"frequency_cm-1": 151, "symmetry": "A2u", "allowed_in": "infrared", "gruneisen_parameter": null, "slope_cm-1_per_GPa": null, "kinetic_energy_and_motion": "Ba 77%, Ta 19%"}, {"frequency_cm-1": 253, "symmetry": "Eu", "allowed_in": "infrared", "gruneisen_parameter": null, "slope_cm-1_per_GPa": null, "kinetic_energy_and_motion": "O 76%, Ta 22%; bends TaO₄ groups"}, {"frequency_cm-1": 287, "symmetry": "Eg", "allowed_in": "Raman", "gruneisen_parameter": null, "slope_cm-1_per_GPa": null, "kinetic_energy_and_motion": "O 98%; bends TaO₄ groups"}, {"frequency_cm-1": 291, "symmetry": "A2u", "allowed_in": "infrared", "gruneisen_parameter": null, "slope_cm-1_per_GPa": null, "kinetic_energy_and_motion": "O 89%; bends TaO₄ groups"}, {"frequency_cm-1": 306, "symmetry": "Eg", "allowed_in": "Raman", "gruneisen_parameter": null, "slope_cm-1_per_GPa": null, "kinetic_energy_and_motion": "O 88%; bends TaO₄ groups"}, {"frequency_cm-1": 324, "symmetry": "Eu", "allowed_in": "infrared", "gruneisen_parameter": null, "slope_cm-1_per_GPa": null, "kinetic_energy_and_motion": "O 100%; bends TaO₄ groups"}, {"frequency_cm-1": 381, "symmetry": "A1g", "allowed_in": "Raman", "gruneisen_parameter": null, "slope_cm-1_per_GPa": null, "kinetic_energy_and_motion": "O 96%; bends TaO₄ groups"}, {"frequency_cm-1": 714, "symmetry": "Eg", "allowed_in": "Raman", "gruneisen_parameter": null, "slope_cm-1_per_GPa": null, "kinetic_energy_and_motion": "O 88%; stretches Ta–O antisymmetrically"}, {"frequency_cm-1": 717, "symmetry": "Eu", "allowed_in": "infrared", "gruneisen_parameter": null, "slope_cm-1_per_GPa": null, "kinetic_energy_and_motion": "O 88%; stretches Ta–O antisymmetrically"}, {"frequency_cm-1": 749, "symmetry": "A1g", "allowed_in": "Raman", "gruneisen_parameter": null, "slope_cm-1_per_GPa": null, "kinetic_energy_and_motion": "O 88%; stretches Ta–O antisymmetrically"}, {"frequency_cm-1": 749, "symmetry": "A2u", "allowed_in": "infrared", "gruneisen_parameter": null, "slope_cm-1_per_GPa": null, "kinetic_energy_and_motion": "O 90%; stretches Ta–O antisymmetrically"}, {"frequency_cm-1": 875, "symmetry": "A1g", "allowed_in": "Raman", "gruneisen_parameter": null, "slope_cm-1_per_GPa": null, "kinetic_energy_and_motion": "O 100%; stretches Ta–O symmetrically"}, {"frequency_cm-1": 879, "symmetry": "A2u", "allowed_in": "infrared", "gruneisen_parameter": null, "slope_cm-1_per_GPa": null, "kinetic_energy_and_motion": "O 100%; stretches Ta–O symmetrically"}], "bulk_modulus_GPa": 71, "percent_change_of_axes_for_1_percent_of_volume": {"a": 0.46, "c": 0.08}}, "ground_state": {"method": "r²SCAN", "program": "dft", "energy_above_hull_meV_per_atom": 51, "magnetic_order": "none"}, "notes_on_the_results": {"notes": ["An imaginary frequency means that in r²SCAN the crystal would distort along that vibration. Moving the atoms along the vibration at 47i cm⁻¹ would lower the space group to R-3.", "No shift counts as a value, since the structure is unstable as calculated.", "Its harmonic spectrum, by frozen waves, has a mode of 47i cm⁻¹ at Γ, so the crystal may distort at 0 K, and all of this is for the undistorted structure."]}, "run_times": {"this_property": ["r²SCAN relaxation in a fixed cell, 3 runs (13 atoms, 196 k-points): from 10 s (1 step) to 32 s (6 steps) on 4 vCPUs (Intel Xeon 6975P-C), summing to 68 s.", "r²SCAN relaxation in a fixed cell, 2 runs (13 atoms, 196 k-points): 4 s (1 step) and 8 s (3 steps) on 16 vCPUs (AMD EPYC).", "r²SCAN DFPT Γ-point phonons with their ground state, 3 runs (13 atoms, 50 k-points): 17 to 36 s each on 16 vCPUs (Intel Xeon), summing to 83 s.", "Together these used 30 vCPU-minutes."]}}